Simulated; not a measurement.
{"formula": "Cs2OsO2Br4", "space_group": "I4/mmm", "property": "electric field gradients and quadrupole couplings", "method": {"name": "r²SCAN+rVV10", "program": "dft", "known_error": "These runs use's own PAW data, which differ from the ground state's."}, "notes": ["The gradients are for atoms at rest. Vzz is the tensor's principal value of largest size. A coupling is the size of eQVzz/h, for the isotope's tabulated quadrupole moment Q (Stone, IAEA, INDC(NDS)-0833, 2021).", "Spin–orbit coupling is left out, which can move the gradients at and beside Os. In our tests it moved some heavy elements' by next to nothing, and Bi's in Bi₂Se₃ by over half.", "We haven't compared a gradient at Os with measurement, so the known error doesn't cover it.", "The remaining notes are on the crystal's structure and ground state.", "The gap in r²SCAN+rVV10 is typically 20 to 30% too narrow, by our tests."], "values": {"sites": {"Cs": {"Vzz_1e21_V_per_m2": -4.39, "asymmetry": 0.0, "isotope": "133Cs", "quadrupole_coupling_size_MHz": 0.364, "highest_NQR_line_MHz": 0.078}, "Os": {"Vzz_1e21_V_per_m2": -72.8, "asymmetry": 0.0, "Vzz_axis": "along c (towards a neighbouring O)", "isotope": "189Os", "quadrupole_coupling_size_MHz": 1514, "highest_NQR_line_MHz": 757}, "O": {"Vzz_1e21_V_per_m2": -9.2, "asymmetry": 0.0, "isotope": "17O", "quadrupole_coupling_size_MHz": 5.69, "highest_NQR_line_MHz": 1.71}, "Br": {"Vzz_1e21_V_per_m2": 44.5, "asymmetry": 0.09, "isotope": "79Br", "quadrupole_coupling_size_MHz": 332, "highest_NQR_line_MHz": 166}}}, "structure": {"cell": {"a": 7.44, "c": 10.169}, "sites": [["Cs", "4d", 0, 0.5, 0.25], ["Os", "2a", 0, 0, 0], ["O", "4e", 0, 0, 0.1705], ["Br", "8h", 0.2433, 0.2433, 0]], "relaxed_in": "r²SCAN+rVV10", "starting_structure": "a calculated one, made by putting other elements into a structure from the Materials Project or the Crystallography Open Database and relaxing it with the learned potential PET-OMat"}, "ground_state": {"method": "r²SCAN+rVV10", "program": "dft", "energy_above_hull_meV_per_atom": 33, "magnetic_order": "none"}, "notes_on_the_results": {"notes": ["By Löwdin's projections in the DFT code, Os's d orbitals hold 6.04 electrons, and dxy + dx²−y² − (dxz + dyz)/2 − dz² is +1.07, with z along the axis of Vzz. These counts move charge from anions to cations, so they compare only between sites with like neighbours, and to about 0.03 electron. A positive imbalance makes Vzz more positive, but uneven p orbitals, which aren't counted, often outweigh it."]}, "run_times": {"this_property": ["r²SCAN+rVV10 single point with electric field gradients (9 atoms, 5×5×5 k-mesh): 12 s on 4 vCPUs (Intel Xeon).", "r²SCAN+rVV10 single point (9 atoms, 5×5×5 k-mesh): 22 s on 4 vCPUs (Intel Xeon).", "Together these used 2.3 vCPU-minutes."]}}